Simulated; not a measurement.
{"formula": "C6H5Cl3Se", "space_group": "P-1", "property": "band gap", "method": {"name": "HSE06, without phonons or spin–orbit coupling, but for the values that name the coupling", "program": "dft", "known_error": "In our tests on 150 semiconductors to which it gave 1 to 4 eV, HSE06 missed the measured gap by 0.3 eV on average, and was up to about 1 eV too narrow in ionic ones."}, "notes": ["Coordinates of k are in the reciprocal axes of the conventional cell."], "values": {"band_gap_eV": 3.02, "gap_type": "direct", "valence_top_at": "zone-boundary point k = (0, 0, 0.5)", "conduction_bottom_at": "zone-boundary point k = (0, 0, 0.5)", "least_direct_gap_eV": 3.02, "band_gap_with_spin_orbit_eV": 3.01}, "structure": {"cell": {"a": 7.062, "b": 8.495, "c": 13.65, "alpha": 99.02, "beta": 92.88, "gamma": 90.56}, "sites": [["C", "2i", 0.1424, 0.2941, 0.2966], ["C", "2i", 0.1412, 0.2957, 0.3985], ["C", "2i", 0.1464, 0.1503, 0.2322], ["C", "2i", 0.1508, 0.0102, 0.2722], ["C", "2i", 0.1524, 0.0089, 0.3739], ["C", "2i", 0.1473, 0.1536, 0.437], ["C", "2i", 0.3488, 0.895, 0.7001], ["C", "2i", 0.3479, 0.5699, 0.6242], ["C", "2i", 0.3461, 0.6236, 0.7255], ["C", "2i", 0.3452, 0.7843, 0.7649], ["C", "2i", 0.3522, 0.6824, 0.5606], ["C", "2i", 0.3542, 0.8442, 0.5985], ["H", "2i", 0.1387, 0.4047, 0.2666], ["H", "2i", 0.1344, 0.4084, 0.4478], ["H", "2i", 0.1456, 0.1493, 0.1528], ["H", "2i", 0.1571, 0.8984, 0.4037], ["H", "2i", 0.1479, 0.1549, 0.5166], ["H", "2i", 0.3487, 0.021, 0.7296], ["H", "2i", 0.3469, 0.444, 0.5949], ["H", "2i", 0.3422, 0.824, 0.8441], ["H", "2i", 0.3542, 0.643, 0.4811], ["H", "2i", 0.3609, 0.9316, 0.5487], ["Se", "2i", 0.1545, 0.8081, 0.1814], ["Se", "2i", 0.349, 0.4696, 0.8178], ["Cl", "2i", 0.0988, 0.133, 0.9154], ["Cl", "2i", 0.0786, 0.3128, 0.7011], ["Cl", "2i", 0.1275, 0.5913, 0.913], ["Cl", "2i", 0.3743, 0.8921, 0.0857], ["Cl", "2i", 0.4201, 0.7166, 0.3002], ["Cl", "2i", 0.3967, 0.411, 0.0923]], "relaxed_in": "r²SCAN+rVV10", "starting_structure": "a measured one from the Crystallography Open Database"}, "ground_state": {"method": "r²SCAN+rVV10", "program": "dft", "energy_above_hull_meV_per_atom": 180, "band_gap_eV": 2.35, "magnetic_order": "none"}, "notes_on_the_results": {"notes": ["The valence bands are as high at Γ, to within 0.01 eV.", "The gap with spin–orbit coupling is HSE06's, less the 0.01 eV that the coupling takes from the gap in r²SCAN on this structure."]}, "run_times": {"this_property": ["HSE06 single point with band energies (60 atoms, 12 k-points, bands at 6 k-points): 38 s on 32 vCPUs (Intel Xeon).", "r²SCAN single point, 2 runs (60 atoms): 12 s (18 k-points) and 33 s (60 k-points) on 16 vCPUs (AMD EPYC).", "r²SCAN single point with band energies, 2 runs (60 atoms, 18 k-points): 18 s (bands at 15 k-points) and 33 s (bands at 64 k-points) on 16 vCPUs (AMD EPYC).", "r²SCAN+SOC single point with band energies (60 atoms, 18 k-points, with a search for the band edges over many further k-points): 51 s on 16 vCPUs (AMD EPYC).", "Together these used 59 vCPU-minutes.", "Of these, the runs added for a study of the band edges with spin–orbit coupling (methods run: r²SCAN, r²SCAN+SOC) used 39 vCPU-minutes.", "A calculation may also rest on runs that weren't added for it."]}}